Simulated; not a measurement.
{"reaction": "MoCp2H2 + NH3 → MoCp2H(NH2) + H2", "what": "Exchange of H in bis(cyclopentadienyl)dihydridomolybdenum with NH3, in the gas", "ligands": {"Cp": "cyclopentadienyl", "NH2": "amido"}, "about": "Each species is calculated as one uncharged molecule in vacuum, in its lowest form found, whatever its form in a real solid, liquid or vapour. Molecules are chosen to fill series, and some have never been made.", "series": ["Exchange of H in MoH2Z2 with NH3, in the gas"], "method": {"program": "The DFT code, in Gaussian basis sets, with all electrons and scalar relativity (X2C).", "structures": "Shapes, conformers and spins were searched with the learned potential OrbMol-v2. The lowest few of each spin were then relaxed in PBE0-D3(BJ), which also gave the harmonic vibrations. That used x2c-TZVPPall on C and H, and the energies' basis on other atoms.", "energies": "Single points on those structures, each with a search for lower electronic states, in x2c-TZVPPall (quadruple zeta from K on) with added diffuse functions, and with no counterpoise correction. Open shells are unrestricted, and so is a singlet where that lowers it. Each species has the spin that is lowest in ωB97M-V, which is the main method. ωB97M(2) is a double hybrid. Its second-order term can fail badly for a partly filled d shell, above all in the first row.", "CCSD(T)": "On restricted Hartree–Fock orbitals, in x2c-TZVPPall, plus MP2's change on going to x2c-QZVPPall with added diffuse functions. Hf to Hg instead have cc-pwCVTZ-PP and cc-pwCVQZ-PP, with core potentials. The valence is correlated, with any shells just under it, and the rest is frozen. It isn't extrapolated to a complete basis.", "thermal_terms": "An ideal gas at 1 bar, of rigid rotors with PBE0-D3(BJ)'s unscaled harmonic vibrations. The entropy of modes under about 100 cm⁻¹ is damped by Grimme's formula. Only one conformer counts, so entropies and free energies of floppy molecules are rough. All the methods share these terms, and the spin–orbit shift.", "charges_and_bond_orders": "Intrinsic charges and spin populations come from the DFT code's own form of intrinsic atomic orbitals, and bond orders are Wiberg–Mayer indices in similar orbitals.", "spin_orbit_coupling": "Its shift is that of self-consistent two-component PBE0, in a triple-zeta basis with spin–orbit core potentials on heavy atoms. A light degenerate radical has its first-order lowering instead, and a free F, Cl or Br atom has its hydride's shift plus that lowering (an atom's from the DFT code's built-in PBE atom)."}, "check_against_measurements": "This reaction counts as unchecked, as the check had too few cases like it. On 30 measured exchange enthalpies (nearly all the mean, per ligand, of replacing all of a centre's halides, methyls or hydrides with HF or water), ωB97M-V is off by a mean of 5 kJ/mol (11%), and passes the marks that were set beforehand.", "check_of_the_search": "Of 139 random reactions that were searched again, with 2.5 times the effort and other random starts, 0 of 263 species and 2 of 32 saddles came out over 4 kJ/mol lower. The largest fall in a barrier was 41 kJ/mol (13%). The reaction enthalpies moved by a mean of 0.1 kJ/mol (0.04%). That leaves out 1 whose repeat hadn't ended.", "products_less_reactants": {"enthalpy_at_298_K_kJ_per_mol": {"ωB97M-V": 78.1, "PBE0-D3(BJ)": 81.0, "r²SCAN-D4": 67.7, "ωB97M(2)": 77.0, "CCSD(T)": 75.5}, "agreement": "The 5 values agree on its sign. They span 13 kJ/mol, or 17% of ωB97M-V's.", "its_parts_kJ_per_mol": {"ωB97M-V electronic energy": 90.6, "spin–orbit shift": 0.0, "PBE0-D3(BJ) zero-point energy": -15.8, "heating to 298 K": 3.3}, "PBE0-D3(BJ)_entropy_at_298_K_J_per_mol_K": -22, "ωB97M-V_Gibbs_energy_at_1_bar_kJ_per_mol": {"298 K": 85, "500 K": 88, "700 K": 90}, "D3(BJ)_dispersion's_part_of_PBE0's_value_kJ_per_mol": -8.5}, "barrier": {"path": "One step, in the reactant's spin, in which one molecule of the co-reactant binds to the centre, and passes a hydrogen to the leaving ligand's donor atom. No other mechanism was searched, and one may be faster. Any complex of the two reactants isn't calculated here. Where a Lewis acid meets a base such as NH3 or H2O, the barrier from their complex can be higher by 100 kJ/mol or more.", "search": "It's the lowest found in 32 tries with the learned potential OrbMol-v2, refined in PBE0-D3(BJ). It was followed downhill to both sides in PBE0-D3(BJ) too.", "check_against_measurements": "This kind of step is unchecked, as the check had no such case. A check on 9 measured activation energies (of β-hydride elimination from alkyls of B, Al and Ga, and of the decay of SiH4, Si2H6 and GeH4) missed its marks, as only 5 gave a saddle in PBE0. With ωB97M-V added for such saddles, 9 of the same cases give one, and ωB97M-V is off by a mean of 10 kJ/mol (6.3%), and most on Si2H6, whose saddle lies under its products. Its changes between like molecules are 83% off, and too few are clear for a verdict.", "from_the_separate_reactants_to_the_saddle_without_tunnelling": {"enthalpy_at_298_K_kJ_per_mol": {"ωB97M-V": 278.9, "PBE0-D3(BJ)": 257.6, "r²SCAN-D4": 236.8, "ωB97M(2)": 277.2, "CCSD(T)": 270.5}, "agreement": "The 5 values agree on its sign. They span 42 kJ/mol, or 15% of ωB97M-V's.", "its_parts_kJ_per_mol": {"ωB97M-V electronic energy": 289.2, "spin–orbit shift": -0.1, "PBE0-D3(BJ) zero-point energy": -7.4, "heating to 298 K": -2.8}, "PBE0-D3(BJ)_entropy_at_298_K_J_per_mol_K": -132, "ωB97M-V_Gibbs_energy_at_1_bar_kJ_per_mol": {"298 K": 318, "500 K": 346, "700 K": 373}, "D3(BJ)_dispersion's_part_of_PBE0's_value_kJ_per_mol": -15.4}, "saddle_in_PBE0-D3(BJ)": {"imaginary_wavenumber_cm⁻¹": 717, "breaking": [{"bond": "N–H", "length_Å": 1.584, "order": 0.22}, {"bond": "Mo–H", "length_Å": 1.825, "order": 0.34}], "forming": [{"bond": "H–H", "length_Å": 0.903, "order": 0.5}, {"bond": "Mo–N", "length_Å": 2.078, "order": 0.71}], "moving_hydrogen's_intrinsic_charge_e": 0.16, "centre's_intrinsic_charge_e": 0.85, "atoms_Å": "Mo 0.000 0.000 0.000; C -1.888 2.283 1.539; C -1.184 1.205 2.131; C 0.194 1.335 1.805; C 0.284 2.372 0.833; C -1.001 3.001 0.764; H -2.952 2.453 1.612; H -1.593 0.504 2.844; H 1.021 0.952 2.383; H 1.208 2.808 0.482; H -1.242 3.862 0.155; C -1.079 -1.749 0.846; C 0.104 -1.651 1.648; C 1.210 -1.877 0.827; C 0.727 -2.095 -0.493; C -0.698 -2.073 -0.486; H -2.088 -1.622 1.203; H 0.132 -1.406 2.697; H 2.244 -1.857 1.127; H 1.349 -2.283 -1.354; H -1.354 -2.305 -1.309; H 0.734 -0.025 -1.670; H 1.640 0.293 0.146; N -1.389 1.003 -1.175; H -0.072 0.367 -1.784; H -1.699 1.940 -0.946; H -2.066 0.507 -1.737"}}, "rates": {"method": "Transition-state theory for this one path, with no tunnelling or recrossing, for a free precursor molecule in 100 Pa of the co-reactant. It's capped where the step or its reverse would outrun the collisions of hard spheres 5 Å across. Where the two bind by over about 90 kJ/mol, most of the precursor can be held as their complex, and reacts more slowly than this. It's the forward rate alone, in the high-pressure limit, so a small molecule at a reactor's pressure can be far slower, and a surface far faster. The rates aren't checked against measurements, and an error of 10 kJ/mol changes one 8-fold at 300 °C. The methods share their entropies, whose error can be tenfold too, and isn't in the spread.", "200 °C": {"log10_of_the_rate_per_s": {"ωB97M-V": -27.8, "PBE0-D3(BJ)": -25.4, "r²SCAN-D4": -23.1, "ωB97M(2)": -27.6, "CCSD(T)": -26.9}, "spread_across_methods_in_powers_of_ten": 4.7, "in_ωB97M-V": {"set_by": "the saddle", "ΔH_kJ_per_mol": 280, "log10_of_the_prefactor_of_exp(−ΔH/RT)_per_s": 3.2}}, "300 °C": {"log10_of_the_rate_per_s": {"ωB97M-V": -22.3, "PBE0-D3(BJ)": -20.4, "r²SCAN-D4": -18.5, "ωB97M(2)": -22.2, "CCSD(T)": -21.6}, "spread_across_methods_in_powers_of_ten": 3.8, "in_ωB97M-V": {"set_by": "the saddle", "ΔH_kJ_per_mol": 281, "log10_of_the_prefactor_of_exp(−ΔH/RT)_per_s": 3.3}}, "400 °C": {"log10_of_the_rate_per_s": {"ωB97M-V": -18.5, "PBE0-D3(BJ)": -16.8, "r²SCAN-D4": -15.2, "ωB97M(2)": -18.4, "CCSD(T)": -17.8}, "spread_across_methods_in_powers_of_ten": 3.3, "in_ωB97M-V": {"set_by": "the saddle", "ΔH_kJ_per_mol": 282, "log10_of_the_prefactor_of_exp(−ΔH/RT)_per_s": 3.4}}}, "species": [{"species": "MoCp2H2", "name": "bis(cyclopentadienyl)dihydridomolybdenum", "formula": "C10H12Mo", "spin": "singlet", "spins_tried": ["singlet", "triplet"], "starts_relaxed": {"by the learned potential": 38, "by DFT, until clearly higher": 2}, "in_PBE0-D3(BJ)": {"bonds_to_the_centre": [{"ligand": "Cp", "count": 2, "binds": "by 5 of its 5 possible donor atoms", "distances_Å": {"Mo–C": [2.227, 2.267, 2.267, 2.317, 2.317]}, "sum_of_those_bonds'_orders": 1.72, "ligand's_intrinsic_charge_e": -0.21}, {"ligand": "H", "count": 2, "distances_Å": {"Mo–H": 1.675}, "bond_order": 0.76, "relaxed_force_constant_N_per_m": 215, "ligand's_intrinsic_charge_e": -0.12}], "angles_degrees": {"Cp–Mo–Cp": [153], "Cp–Mo–H": [100, 101], "H–Mo–H": [75]}, "centre's_charge_e": {"intrinsic": 0.64, "Bader": 1.28}, "dipole_moment_D": 1.26, "highest_filled_level_eV": -4.93, "orbital_gap_eV": 4.6, "zero_point_energy_kJ_per_mol": 487.4, "entropy_at_298_K_J_per_mol_K": 386, "strongest_harmonic_infrared_bands_[cm⁻¹,km/mol]": [[775, 93], [819, 45], [1035, 20], [1933, 33], [1954, 54]], "atoms_Å": "Mo 0.000 0.000 0.000; C -1.626 1.579 -0.051; C -1.575 0.971 1.240; C -0.318 1.282 1.842; C 0.394 2.089 0.920; C -0.402 2.270 -0.232; H -2.453 1.563 -0.741; H -2.366 0.399 1.697; H 0.013 1.003 2.828; H 1.384 2.489 1.068; H -0.120 2.830 -1.108; C -1.002 -1.951 0.388; C 0.339 -2.066 0.867; C 1.191 -1.969 -0.262; C 0.396 -1.791 -1.415; C -0.968 -1.774 -1.028; H -1.892 -2.018 0.992; H 0.650 -2.244 1.882; H 2.267 -2.012 -0.242; H 0.765 -1.675 -2.420; H -1.814 -1.693 -1.690; H 0.492 0.536 -1.509; H 1.643 0.276 0.162"}}, {"species": "NH3", "name": "ammonia", "formula": "H3N", "smiles": "N", "spin": "singlet"}, {"species": "MoCp2H(NH2)", "name": "amidobis(cyclopentadienyl)hydridomolybdenum", "formula": "C10H13MoN", "spin": "singlet", "spins_tried": ["singlet", "triplet"], "starts_relaxed": {"by the learned potential": 38, "by DFT, until clearly higher": 2}, "in_PBE0-D3(BJ)": {"bonds_to_the_centre": [{"ligand": "Cp", "count": 1, "binds": "by 5 of its 5 possible donor atoms", "distances_Å": {"Mo–C": [2.236, 2.257, 2.304, 2.329, 2.362]}, "sum_of_those_bonds'_orders": 1.73, "ligand's_intrinsic_charge_e": -0.2}, {"ligand": "Cp", "count": 1, "binds": "by 5 of its 5 possible donor atoms", "distances_Å": {"Mo–C": [2.257, 2.265, 2.331, 2.337, 2.391]}, "sum_of_those_bonds'_orders": 1.66, "ligand's_intrinsic_charge_e": -0.19}, {"ligand": "H", "count": 1, "distances_Å": {"Mo–H": 1.667}, "bond_order": 0.77, "relaxed_force_constant_N_per_m": 216, "ligand's_intrinsic_charge_e": -0.11}, {"ligand": "NH2", "count": 1, "distances_Å": {"Mo–N": 2.073}, "bond_order": 0.78, "relaxed_force_constant_N_per_m": 138, "ligand's_intrinsic_charge_e": -0.39}], "angles_degrees": {"Cp–Mo–Cp": [144], "Cp–Mo–H": [100, 101], "Cp–Mo–N": [105, 108], "H–Mo–N": [78]}, "centre's_charge_e": {"intrinsic": 0.89, "Bader": 1.5}, "dipole_moment_D": 1.85, "highest_filled_level_eV": -4.88, "orbital_gap_eV": 4.54, "zero_point_energy_kJ_per_mol": 535.9, "entropy_at_298_K_J_per_mol_K": 426, "strongest_harmonic_infrared_bands_[cm⁻¹,km/mol]": [[282, 28], [383, 23], [398, 128], [769, 92], [1947, 42]], "atoms_Å": "Mo 0.000 0.000 0.000; C -0.959 1.575 -1.423; C -1.865 1.211 -0.386; C -2.159 -0.169 -0.558; C -1.425 -0.661 -1.686; C -0.711 0.436 -2.210; H -0.537 2.553 -1.578; H -2.288 1.878 0.347; H -2.861 -0.741 0.024; H -1.463 -1.655 -2.099; H -0.017 0.394 -3.031; C 0.276 -1.905 1.314; C 1.455 -1.164 1.499; C 1.136 0.092 2.040; C -0.275 0.145 2.244; C -0.802 -1.097 1.802; H 0.206 -2.910 0.932; H 2.429 -1.449 1.141; H 1.837 0.878 2.267; H -0.820 0.952 2.705; H -1.831 -1.404 1.872; H 0.770 1.471 0.149; N 1.734 -0.317 -1.091; H 2.204 0.491 -1.470; H 1.693 -1.027 -1.808"}}, {"species": "H2", "name": "hydrogen", "formula": "H2", "smiles": "[H][H]", "spin": "singlet"}], "run_times": ["search over shapes, conformers and spins, with the learned potential OrbMol-v2, 4 runs (2 to 25 atoms): 10 to 259 s each on 4 vCPUs (AMD EPYC).", "PBE0-D3(BJ) relaxations and vibrations, in the DFT code (23 atoms): 278 s on 8 vCPUs (AMD EPYC).", "single points in four functionals, with PBE0's charges and bond orders, in the DFT code (23 atoms): 445 s on 8 vCPUs (AMD EPYC).", "PBE0-D3(BJ) relaxations and vibrations, in the DFT code, 2 runs (2 to 4 atoms): 3 to 7 s each on 4 vCPUs (AMD EPYC).", "single points in four functionals, with PBE0's charges and bond orders, in the DFT code, 2 runs (2 to 4 atoms): 10 to 15 s each on 4 vCPUs (AMD EPYC).", "PBE0-D3(BJ) relaxations and vibrations, in the DFT code (25 atoms): 260 s on 16 vCPUs (AMD EPYC).", "single points in four functionals, with PBE0's charges and bond orders, in the DFT code, 2 runs (25 to 27 atoms): 286 to 449 s each on 16 vCPUs (AMD EPYC).", "PBE0 single points without and with spin–orbit coupling, in the DFT code, 3 runs (23 to 27 atoms): 32 to 52 s each on 8 vCPUs (AMD EPYC, Intel Xeon).", "CCSD(T) in a triple-zeta basis, and MP2 in a quadruple-zeta one, in the DFT code, 3 runs (23 to 27 atoms): 34 to 59 s each on one H200.", "PBE0 single points without and with spin–orbit coupling, in the DFT code, 2 runs (2 to 4 atoms): 3 s each on 4 vCPUs (AMD EPYC).", "CCSD(T) in a triple-zeta basis, and MP2 in a quadruple-zeta one, in the DFT code, 2 runs (2 to 4 atoms): 3 s each on 4 vCPUs (AMD EPYC).", "search for the saddle point, with the learned potential OrbMol-v2 (27 atoms): 692 s on 4 vCPUs (AMD EPYC).", "PBE0-D3(BJ) saddle search and vibrations, in the DFT code (27 atoms): 636 s on 16 vCPUs (AMD EPYC)."]}